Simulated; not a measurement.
{"fragment": "NCH2CH2N", "formula": "C2H4N2", "face": "NiAl(110)", "about": "Part of a network of reactions for the thermal atomic layer deposition of NiAl on itself. The slab was cut from the crystal at rev-vdW-DF2's lattice (a = 2.881 Å), and is 6.2 Å thick, with its lowest 50% of atoms held and Al and Ni outermost. In rev-vdW-DF2 it had the lowest surface energy of 8 endings of 5 low-index faces that aren't polar, each in its smallest cell, at chemical potentials midway between those of the film's equilibria with its two neighbouring solids. In rev-vdW-DF2's tests of this slab with Cl, CO and an adatom, a finer k-mesh than the energies' moved an energy of adsorption by up to 0.02 eV (1.2%), a wider cell (where the site was the same) by 0.01 eV (1.1%), and more held layers by 0.04 eV (2.9%), where the percentages are of those energies' mean size.", "method": "Plane-wave PAW DFT. rev-vdW-DF2 made the structures and vibrations, from starts that learned potentials proposed, and r²SCAN+rVV10, optB88-vdW and RPBE are single points on those structures. optB88-vdW is close kin to rev-vdW-DF2, so their agreement shows little, and RPBE has no dispersion, so it binds large fragments too weakly. A star marks what is adsorbed. Each fragment is alone in its cell on a clean face, where a film that grows is crowded and rough. Energies are electronic, with no zero-point energy unless they say so. The slab is Al32Ni32, with its lowest 32 atoms held, in a cell of 0.94 nm² by 22.5 Å, with a dipole correction. Its k-mesh is 2×2 shifted for structures and 3×3 for energies, which are extrapolated from a Gaussian smearing of 0.2 eV. Each energy had a search for lower electronic states. rev-vdW-DF2's also tested for a magnet, and the other methods have spin only where it found one. Free molecules and solids were relaxed in rev-vdW-DF2 too, in cells and meshes of their own, and each method has one cutoff for them and the slab. Atoms count as bonded within 1.22 times the sum of their covalent radii plus 0.1 Å, and hollows of different stacking aren't told apart. Wavenumbers are with the slab held still, so by the reduced mass the stretch of a bond to one of its atoms is too low, by up to about half where that atom is much the lighter.", "search": "The learned potential PET-MAD relaxed 112 starts, which were made by docking it at random sites. It then tried 64 changes to the lowest. Another learned potential relaxed 144 more starts. DFT relaxed 4 of the proposed structures.", "known_errors": ["Against 9 binding energies of H, O and small molecules on Ru, Rh and Ir, derived from measurements, the mean absolute error was 0.33 eV (29% of the mean size) in rev-vdW-DF2, 0.49 (43%) in r²SCAN+rVV10, 0.33 (29%) in optB88-vdW and 0.29 (25%) in RPBE. In rev-vdW-DF2, all of them were too strong. RPBE's error is mostly that of NH₃ and two alkanes, which it binds too weakly or not at all. In rev-vdW-DF2, 7 differences between them of over 0.2 eV (0.61 on average) were 25% off, and 100% had the right sign. So rev-vdW-DF2 missed our pass mark (0.2 eV and 25%, with differences under 50% off and 85% right in sign). Trends between faces are barely tested. No measured case had a halogen, a precursor or a large ligand, or was on Mo or a compound.", "A random 75 early fragments were searched again, about three times as hard and from another seed. In rev-vdW-DF2 that found a state over 0.1 eV lower (3% of a mean formation energy) in 6 of them, by at most 0.8 eV. The larger ones among them had had about 50 to 65 starts on PET-MAD, where later ones have 112."], "first_starts_that_became_something_else_on_PET-MAD": {"NCH2CN* + 2 H*": 38, "cyclo[CH2CH2NN]*": 5, "CH2N* + HCN* + H*": 1, "NCH2CHN* + H*": 1}, "formation_energy_eV": {"reaction": "2 NH3(g) + 2 CH4(g) → NCH2CH2N* + 5 H2(g)", "rev-vdW-DF2": 1.84, "r²SCAN+rVV10": 2.13, "optB88-vdW": 1.63, "RPBE": 3.44, "range": "1.81 eV, 80% of their mean size (0.50 eV without RPBE)", "signs": "agree"}, "in_rev-vdW-DF2": {"bonded": "N to 2 Al and 1 Ni (×2)", "bonds_to_the_slab_Å": {"N1–Al(s)": [1.91, 1.92], "N1–Ni(s)": [1.98], "N8–Al(s)": [1.91, 1.92], "N8–Ni(s)": [1.98]}, "own_bonds_Å": {"N1–C2": 1.48, "C2–H3": 1.11, "C2–H4": 1.1, "C2–C5": 1.53, "C5–H6": 1.11, "C5–H7": 1.1, "C5–N8": 1.48}, "bader_charge_e": -2.61, "bader_charges_e": {"N1": -1.64, "C2": 0.33, "H3": -0.01, "H4": 0.01, "C5": 0.33, "H6": -0.01, "H7": 0.01, "N8": -1.64}, "work_function_eV": {"clean": 4.89, "with_it": 4.31}, "d_band_centre_of_the_bonded_atoms_when_clean_eV": -1.53, "largest_move_of_a_slab_atom_Å": 0.15, "wavenumbers_cm-1": "152 212 226 371 385 433 435 500 620 867 885 1001 1038 1063 1197 1205 1306 1327 1425 1429 2879 2887 2934 2942", "poses_and_their_eV_above_it_on_the_structures_mesh": [["N to 2 Al and 1 Ni (×2)", 0.0], ["N to 2 Al and 1 Ni (×2)", 0.07], ["N to 2 Al and 1 Ni; N to 1 Al and 2 Ni", 0.25], ["N to 2 Al and 2 Ni; N to 2 Al and 1 Ni", 0.67]], "structure_Å": "N1 0.00 0.00 1.13; C2 -0.71 0.20 2.41; H3 -1.41 -0.64 2.56; H4 0.00 0.20 3.25; C5 -1.51 1.51 2.41; H6 -0.80 2.35 2.56; H7 -2.22 1.51 3.25; N8 -2.22 1.71 1.13; Al(s) 1.42 0.83 0.14; Al(s) -0.23 -1.55 0.04; Ni(s) -1.11 0.85 -0.27; Al(s) -3.63 0.88 0.14; Al(s) -1.99 3.25 0.04"}, "run_times": ["a search for a fragment's poses with the learned potential PET-MAD (72 atoms): 491 s on 16 vCPUs (AMD EPYC).", "relaxations with a learned potential, and not DFT (72 atoms): 20 s on one shared H100.", "rev-vdW-DF2 relaxation of a slab, 5 runs (64 to 72 atoms): 23 to 74 s each on 16 vCPUs (AMD EPYC).", "rev-vdW-DF2 single point on a slab, with a search for lower electronic states, 3 runs (64 to 72 atoms): 11 to 229 s each on 16 vCPUs (AMD EPYC).", "r²SCAN+rVV10 single point on a slab, with a search for lower electronic states, 2 runs (64 to 72 atoms): 71 to 177 s each on 16 vCPUs (AMD EPYC, Intel Xeon).", "optB88-vdW single point on a slab, with a search for lower electronic states, 2 runs (64 to 72 atoms): 18 to 32 s each on 16 vCPUs (AMD EPYC).", "RPBE single point on a slab, with a search for lower electronic states, 2 runs (64 to 72 atoms): 17 to 21 s each on 16 vCPUs (AMD EPYC).", "rev-vdW-DF2 force constants of an adsorbate by finite differences in the DFT code, 2 runs (72 atoms): 204 to 829 s each on 16 vCPUs (AMD EPYC, Intel Xeon)."]}